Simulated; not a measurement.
{"formula": "C12H14Cl4N4O2Pt", "space_group": "P-1", "property": "spin–orbit splittings at the band edges", "method": {"name": "r²SCAN with spin–orbit coupling", "program": "dft", "known_error": "In our tests on 11 semiconductors with no atom heavier than tellurium, r²SCAN's split-off energies were typically 5% under the measured ones (in Carrier and Wei, arXiv:cond-mat/0403409), while its gaps are usually too narrow, and its spin splittings have had only one test against measurement (Sakano et al., arXiv:1205.3005)."}, "notes": ["The bands, and so the gap, were made self-consistent with spin–orbit coupling, with no atom moved.", "The crystal has an inversion, which with time reversal keeps every level twofold, so no band's spins are split.", "Coordinates of k are in the reciprocal axes of the conventional cell.", "The remaining notes are on the crystal's structure and ground state.", "With spin–orbit coupling a gap in r²SCAN+rVV10 is usually too narrow, so it needn't be nearer the real one than the gap without."], "caution": "The crystal's structure or ground state is in some doubt; see the notes after the results.", "structure": {"cell": {"a": 6.832, "b": 7.326, "c": 8.307, "alpha": 89.14, "beta": 73.75, "gamma": 88.23}, "sites": [["Pt", "1a", 0, 0, 0], ["C", "2i", 0.0107, 0.3226, 0.6556], ["C", "2i", 0.0946, 0.7671, 0.4403], ["C", "2i", 0.0876, 0.6388, 0.1775], ["C", "2i", 0.2277, 0.3804, 0.5914], ["C", "2i", 0.2934, 0.8143, 0.3665], ["C", "2i", 0.2875, 0.6876, 0.1096], ["O", "2i", 0.3031, 0.4667, 0.6853], ["N", "2i", 0.3301, 0.3366, 0.4345], ["N", "2i", 0.3833, 0.7724, 0.2056], ["H", "2i", 0.0297, 0.8003, 0.5716], ["H", "2i", 0.0063, 0.5708, 0.1029], ["H", "2i", 0.2675, 0.2678, 0.3574], ["H", "2i", 0.3855, 0.884, 0.4316], ["H", "2i", 0.3722, 0.6645, 0.9802], ["H", "2i", 0.4726, 0.3879, 0.3865], ["H", "2i", 0.4694, 0.1874, 0.8473], ["Cl", "2i", 0.2033, 0.1886, 0.1016], ["Cl", "2i", 0.2687, 0.9517, 0.7622]], "relaxed_in": "r²SCAN+rVV10", "starting_structure": "a measured one from the Crystallography Open Database"}, "values": {"r²SCAN_gap_without_the_coupling_eV": 1.75, "r²SCAN_gap_with_the_coupling_eV": 1.49, "valence_top_at": "zone-boundary point k = (0.5, 0.5, 0)", "conduction_bottom_at": "zone-boundary point k = (0.5, 0, 0.5)", "valence_spin_splitting_meV": 0, "valence_spin_splitting_coefficient_α_eV_Å": 0, "conduction_spin_splitting_meV": 0, "conduction_spin_splitting_coefficient_α_eV_Å": 0}, "ground_state": {"method": "r²SCAN+rVV10", "program": "dft", "energy_above_hull_meV_per_atom": 199, "magnetic_order": "none"}, "notes_on_the_results": {"notes": ["Without the coupling, the valence edge at the zone-boundary point k = (0.5, 0.5, 0.5) has three levels within 267 meV. With it, the second pair of levels there lies 130 meV lower than the first, and the third 730 meV lower. The closest fit to one threefold level has a split-off energy of 637 meV. That doesn't count as a value, since without the coupling another level lies only 47 meV beyond them, and may be among those pairs.", "Without the coupling, the conduction edge isn't a threefold level that lies clear of the other bands, so it gets no split-off energy.", "The remaining notes are on the crystal's structure and ground state.", "In our tests on crystals of molecules, so narrow a gap in r²SCAN+rVV10 was typically 25 to 40% narrower than HSE06's."]}, "run_times": {"this_property": ["r²SCAN single point, 2 runs (37 atoms): 5 s (24 k-points) and 12 s (120 k-points) on 16 vCPUs.", "r²SCAN single point with band energies, 2 runs (37 atoms, 24 k-points): 11 s (bands at 45 k-points) and 17 s (bands at 105 k-points) on 16 vCPUs (Intel Xeon).", "r²SCAN+SOC single point with band energies (37 atoms, 24 k-points, with a search for the band edges over many further k-points): 23 s on 16 vCPUs (Intel Xeon).", "Together these used 18 vCPU-minutes."]}}